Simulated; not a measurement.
{"formula": "LaPdAlGe2", "space_group": "I-4m2", "property": "optical response and colour of a metal", "method": {"name": "r²SCAN", "program": "dft", "known_error": "In our tests on 21 metals, its reflectance near 633 nm missed the measured one by 4 percentage points in the median, but by 19 to 28 in copper, TiN and AuAl₂, and in an earlier test by 38 in VN."}, "notes": ["The spectrum is that of independent particles, without local fields or spin–orbit coupling. The free electrons' damping isn't calculated, but taken as 0.1 eV. The transitions between bands are smeared by 0.1 eV, and their lifetimes, which would smooth peaks and dips, are left out.", "A reflectance is a flat surface's at normal incidence, and the colour is that of its mirror reflection in daylight. They and ε are means over polarisations. The film is free-standing and has that mean ε, and the sunlight is AM1.5G. The sphere is far smaller than the wavelength, and a value for a range is a mean over photon energy. The dip is the lowest clear local minimum from 390 to 750 nm, and its place is only rough.", "r²SCAN misplaces the f levels of La, so the transitions from or to them are unreliable.", "The lowest plasmon is taken as the first energy at which ε₁ rises through zero with an ε₂ under 2, or under 5 if that zero is sharp. The strongest peak of energy loss can lie far higher. Over 8 eV ε₁ often grazes zero, so the plasmon can be many eV wide, and another zero could have counted. Its energy hasn't been tested against measurement."], "values": {"unscreened_plasma_energy_of_free_electrons_eV": 3.72, "least_unscreened_plasma_energy_over_polarisations_eV": 2.99, "polarisation_of_plasmon_and_onset": "along c", "lowest_plasmon_eV": 14.72, "interband_onset_eV": null, "reflectance_percent": {"450 nm": 52, "550 nm": 51, "633 nm": 48, "650 nm": 49}, "permittivity_at_633_nm": {"ε1": 4.0, "ε2": 18}, "dip_in_reflectance": {"wavelength_nm": 610, "reflectance_percent": 48}, "interband_ε2": {"0.5 eV": 50, "0.75 eV": 27, "1 eV": 29, "1.25 eV": 23, "1.5 eV": 22, "2 eV": 18, "3 eV": 16, "5 eV": 10}, "colour_CIELAB": {"L*": 77, "a*": -3, "b*": -1, "C*": 3}, "sunlight_absorbed_by_an_opaque_piece_percent": 45, "daylight_through_a_10_nm_film_percent": 23, "width_of_hyperbolic_range_eV": 0.0, "absorption_of_a_small_sphere_in_water_um2_per_um3": {"400 to 700 nm": 13, "700 to 1350 nm": 6.0}, "mean_interband_ε2_from_800_to_2500_nm": 28}, "structure": {"cell": {"a": 4.217, "c": 11.014}, "sites": [["La", "2a", 0, 0, 0], ["Pd", "2c", 0, 0.5, 0.25], ["Al", "2d", 0, 0.5, 0.75], ["Ge", "4e", 0, 0, 0.3838]], "relaxed_in": "r²SCAN", "starting_structure": "a calculated one from the Alexandria database"}, "ground_state": {"method": "r²SCAN", "program": "dft", "energy_above_hull_meV_per_atom": 88, "magnetic_order": "none"}, "notes_on_the_results": {"notes": ["The free electrons' plasma energy is 3.72 eV (3.0 across c and 4.9 along c). The plasmon is given for light polarised along c, where the crystal conducts best. That polarisation's ε₁ first rises through zero at 1.29 eV, but with an ε₂ of 22 that is too damped to count as a plasmon. The lowest zero that is sharp, or has little loss, is the plasmon at 14.72 eV.", "Up to 8 eV, the mean ε₂ of the transitions between bands has a local peak of 11 at 4.7 eV. For light polarised along c, the ε₂ of the transitions between bands is already over 1 at 0.3 eV, the lowest energy that is looked at, so no onset is given. A clear window, in which it stays under 1 just above the plasmon, is looked for only where the plasmon lies under 5 eV.", "At 633 nm, by axis, ε is 6.1 + 16i across c and −0.12 + 22i along c. Depending on the polarisation, it reflects 45% across c and 55% along c, a contrast of 11 points by the unrounded values.", "The absorption of a small sphere of it in water has no strong, clear peak between 0.5 and 5 eV, but rises to 49 μm² per μm³ by 5 eV. The sphere's plasmon needs ε₁ near −3.5 and a small ε₂.", "From 1.55 eV to 2.91 eV, ε₁ is negative for one polarisation and positive for another, and that is the widest of several such stretches. But to count as hyperbolic it has to be larger in size than ε₂ in both, and no such range is 0.05 eV wide. Within that stretch it comes nearest at 2.40 eV, where ε is 5.3 + 20i across c and −5.1 + 20i along c."]}, "run_times": {"this_property": ["r²SCAN single point with independent-particle optics (5 atoms, 576 k-points, 77 bands, k·p interpolation between the k-points): 58 s on 4 vCPUs (Intel Xeon)."]}}